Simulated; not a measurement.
{"formula": "RuIr2Ga3", "space_group": "Cmmm", "property": "electric field gradients and quadrupole couplings", "method": {"name": "r²SCAN", "program": "dft", "known_error": "In our tests on 74 crystals, 83 quadrupole couplings of various elements lay typically 10% from the measured ones, and within 25% four times in five, though small ones can be far off."}, "notes": ["Spin–orbit coupling is left out, which can move the gradients at and beside Ir. In our tests it moved some heavy elements' by next to nothing, and Bi's in Bi₂Se₃ by over half."], "caution": "Some of these results are doubtful; see the notes after them.", "structure": {"cell": {"a": 4.257, "b": 12.779, "c": 6.023}, "sites": [["Ru", "4i", 0, 0.3349, 0], ["Ir", "2a", 0, 0, 0], ["Ir", "2d", 0, 0, 0.5], ["Ir", "4j", 0, 0.3348, 0.5], ["Ga", "4l", 0, 0.5, 0.2454], ["Ga", "8n", 0, 0.1688, 0.2433]], "relaxed_in": "r²SCAN", "starting_structure": "a calculated one from the Alexandria database"}, "values": {"sites": null}, "ground_state": {"method": "r²SCAN", "program": "dft", "energy_above_hull_meV_per_atom": 4, "magnetic_order": "none"}, "notes_on_the_results": {"notes": ["The gradients are for atoms at rest. Vzz is the tensor's principal value of largest size, in 10²¹ V/m², and η its asymmetry. C_Q is the size of eQVzz/h, for ¹⁹¹Ir, which has spin 3/2 and Q = +816 mb (Stone, IAEA, INDC(NDS)-0833, 2021). A site's number counts its element's sites in the structure's order. None is given as a value, since a gradient at Ir didn't settle.", "At Ir1, Vzz = +9.80 along c and η = 0.27, so ¹⁹¹Ir has C_Q = 193 MHz and its NQR line at 97.9 MHz. A coarser mesh of k-points changes it by 9%.", "The gradient at Ir2 didn't settle, since its Vzz of about +0.81 changes by 0.35 on a coarser mesh of k-points.", "At Ir3, Vzz = −8.19 along c and η = 0.02, so ¹⁹¹Ir has C_Q = 162 MHz and its NQR line at 80.8 MHz.", "By Löwdin's projections, Ir1's d orbitals hold 8.14 electrons, and dxy + dx²−y² − (dxz + dyz)/2 − dz² is +0.03, with z along the axis of Vzz; Ir3's d orbitals hold 8.13 electrons, and dxy + dx²−y² − (dxz + dyz)/2 − dz² is −0.01, with z along the axis of Vzz. These counts move charge from anions to cations, so they compare only between sites with like neighbours, and to about 0.03 electron. A positive imbalance makes Vzz more positive, but uneven p orbitals, which aren't counted, often outweigh it.", "Vzz at other sites: Ru +1.36, Ga1 −0.81, Ga2 −0.52. Vzz at Ru is unsure, since it changes much with the k-points.", "At another element's site that isn't called unsure, a coarser mesh of k-points may change the gradient by up to a quarter, or by 0.04 × 10²¹ V/m² where it is small."]}, "run_times": {"this_property": ["r²SCAN single point with electric field gradients (12 atoms, 1,152 k-points, 800 eV cutoff): 75 s on 16 vCPUs (AMD EPYC).", "r²SCAN single point with electric field gradients (12 atoms, 540 k-points, 800 eV cutoff): 2.4 min on 4 vCPUs (AMD EPYC).", "r²SCAN single point (12 atoms, 540 k-points): 40 s on 4 vCPUs (AMD EPYC).", "Together these used 32 vCPU-minutes."]}}